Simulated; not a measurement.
{"formula": "NaY2OsO6", "space_group": "P2_1/c", "property": "refractive index and optical absorption", "method": {"name": "r²SCAN by independent particles, moved to HSE06's gap, without excitons, local fields, phonons or spin–orbit coupling", "program": "dft", "known_error": "We have no test on magnets, and in our tests on 54 other crystals with direct gaps over 1.2 eV, it missed the refractive index measured below the gap by 3% on average."}, "notes": ["In a magnet one shift for all transitions is crude, and those within an ion's own shell, which colour many such crystals, are missing. If p, d or f levels of Os form a band edge, spin–orbit coupling mixes them, which can brighten a weak or forbidden transition, though not one that parity forbids.", "Spin–orbit coupling, which is left out, may change the gap and this spectrum.", "The onsets share the error of HSE06's gap. In our one test on a magnet of a 4d or 5d metal HSE06's gap was about 2 eV wider than the measured one, and in 44 magnetic insulators of 3d metals it missed by 0.7 eV on average.", "Coordinates of k are in the reciprocal axes of the conventional cell.", "The remaining notes are on the crystal's structure and ground state.", "With spin–orbit coupling a gap in r²SCAN is usually too narrow, so it needn't be nearer the real one than the gap without.", "The magnetic orders were compared without spin–orbit coupling, which is strong on Os, and can change which is lowest.", "r²SCAN can choose the wrong magnetic order, or give one to a crystal that really has none."], "caution": "The crystal's structure or ground state is in some doubt; see the notes after the results.", "values": {"refractive_index_at_long_wavelengths": 2.11, "electronic_permittivity": 4.44, "refractive_index_at_589_nm": 2.19, "refractive_index_at_589_nm_by_polarisation": {"at 10° from c": 2.15, "along b": 2.2, "nearly perpendicular to the bc plane": 2.22}, "birefringence_at_long_wavelengths": 0.056, "birefringence_at_589_nm": 0.065, "abbe_number": 13, "onset_of_direct_absorption_at_1_per_μm_eV": 2.86, "onset_above_band_gap_eV": 0.12, "onset_of_direct_absorption_at_10_per_μm_eV": 3.04, "direct_absorption_at_589_nm_per_μm": 0, "efficiency_of_an_ideal_solar_cell_0.5_μm_thick_by_direct_absorption_percent": 5.1}, "structure": {"cell": {"a": 5.386, "b": 5.781, "c": 9.412, "beta": 123.14}, "sites": [["Na", "2a", 0, 0, 0], ["Y", "4e", 0.2159, 0.0712, 0.7414], ["Os", "2d", 0.5, 0, 0.5], ["O", "4e", 0.1468, 0.1736, 0.4448], ["O", "4e", 0.2523, 0.7179, 0.4146], ["O", "4e", 0.4128, 0.0705, 0.2723]], "relaxed_in": "r²SCAN", "starting_structure": "a calculated one from the Open Quantum Materials Database"}, "ground_state": {"method": "r²SCAN", "program": "dft", "energy_above_hull_meV_per_atom": 14, "magnetic_order": "antiferromagnetic"}, "notes_on_the_results": {"notes": ["Every transition is moved up by 1.26 eV, which makes the least direct gap 2.82 eV, as in HSE06. The band gap in HSE06 is 2.74 eV, and without phonons nothing is absorbed between the two.", "The transition across r²SCAN's least direct gap, at the zone-boundary point k = (0, 0.5, 0.5), is forbidden or nearly so: its Kane energy 2|p|²/m is under 0.01 eV. No transition at that point up to 3.0 eV higher has a mean Kane energy of 1 eV.", "The polarisations' onsets lie close together: their spread, from where one reaches 1 per μm to where all do, is 0.05 eV.", "Up to 10 eV, the mean ε₂, smoothed, has peaks of 1.9 at 3.2 eV, 5.0 at 5.3 eV and 6.8 at 9.5 eV.", "Sunlight (AM1.5G) offers 3.6 mA/cm² above the band gap of 2.74 eV, of which a film 500 nm thick on a mirror, with no reflection at its front, absorbs 2.3. With only the radiative loss of a perfect absorber with that gap, a film's efficiency would be 5.1%.", "The remaining notes are on the crystal's structure and ground state.", "Without a U, the gap in r²SCAN of a compound with moments on an open d shell can be several times too narrow."]}, "run_times": {"this_property": ["HSE06 single point with band energies (20 atoms, 36 k-points, bands at 5 k-points, spin-polarised): 5.8 min on 16 vCPUs (Intel Xeon).", "r²SCAN single point with independent-particle optics, 2 runs (20 atoms, 160 k-points, spin-polarised): 89 s (1 k-point for the optics, 58 empty bands) and 24 min (86 empty bands) on 16 vCPUs (AMD EPYC).", "Together these used 8.4 vCPU-hours."]}}